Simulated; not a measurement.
{"material": "amorphous SiO₂/largely crystalline HfO₂ with an oxide layer of 75% Ge and 25% Po", "family": "dipole layers between amorphous silica and largely crystalline hafnia", "design": {"dopant": "Po", "codopant": "Ge", "share": 75}, "added_cations_1e14_per_cm2": {"Ge": 5.44, "Po": 1.81}, "method": "Learned potentials made this structure. NEP89 quenched the two films, and PET-MAD relaxed them, and then, with every mass set to 25 u, melted the middle of the stack at 5000 K, held it at 3200 K for 4.5 ps, cooled it to 1400 K in 9 ps and then to 100 K, and relaxed it. r²SCAN at 500 eV (PAW, Γ point, dipole correction) then relaxed it for up to 12 steps, towards 0.12 eV/Å. Atoms tagged 0 stayed where the potentials put them, and those tagged 2 moved as one body. The undoped stacks' and crystalline oxides' values were calculated beforehand in the DFT code, with the same PAW files. A threshold shift is the vacuum step of a blank, which is the same stack with a layer of HfO₂, less this stack's.", "check_against_measurements": "This method missed its check: for six elements, differences between mean shifts were 0.32 V off, where 0.25 was allowed and predicting no change gives 0.44. That supports a large change's direction, and not its size. The other quantities are unchecked. No measured shift was compared for Ge. No measured shift was compared for Po.", "limits": "There is no silicon channel, gate metal or fixed charge, and the layer was put at the interface by hand. The potentials have no explicit long-range electrostatics. PET-MAD's energies favour large dipoles more than r²SCAN's do, so it probably exaggerates differences between layers. The slab's free faces can set its gap. The melt's height is fixed by an assumed volume for each oxide, which the added thickness mostly repeats.", "note": "This is one small glass. Its step scatters from glass to glass by 0.6 to 1.2 V, depending on the layer, so only the mean of many is a prediction. A state's shares are as the DFT code divides it among the atoms, and another division would give other shares.", "zero_of_the_shifts": "The blank only adds HfO₂ to HfO₂, which should shift nothing, yet its vacuum step lies 0.26 ± 0.05 V from that of the stack with no layer, for an unknown cause. So the zero of these shifts is unsure by about that much, and those from the blank were mostly more negative than the measured ones.", "threshold_shift_of_all_cells_V": {"mean": -0.609, "standard_error": 0.074, "cells": 126, "mean_from_the_stack_with_no_layer": -0.348}, "r2SCAN": {"vacuum_step_hafnia_less_silica_eV": -1.286, "slab_gap_eV": 3.643, "highest_filled_state_shares": {"O": 0.95, "Si": 0.0, "Hf": 0.04, "Ge": 0.01, "Po": 0.0}, "lowest_empty_state_shares": {"O": 0.46, "Si": 0.02, "Hf": 0.01, "Ge": 0.09, "Po": 0.41}, "threshold_shift_V": -0.053, "largest_force_left_eV_per_angstrom": 0.082, "dopants": {"Ge": {"effective_coordination_number": 4.11, "oxygen_bond_angstrom": 1.756, "share_of_its_oxygens_on_Si": 0.48, "share_of_its_oxygens_on_Hf": 0.3}, "Po": {"effective_coordination_number": 3.42, "oxygen_bond_angstrom": 2.031, "share_of_its_oxygens_on_Si": 0.29, "share_of_its_oxygens_on_Hf": 0.29}}, "Si_O_Si_bridges": 40, "oxygens_on_one_Si": 16, "O_O_bonds": 0}, "structure_from_the_learned_potentials": {"cell_angstrom": [10.5, 10.5, 30.0], "elements": "O Si O O O O Si O O O Si O O O Si O O Si O Si O Si O O O Si O Si Si O Si Si O O O O Si O O O O O Si O O O O O Si Si Si Si O O O O O O O O Si O O Si Si Si O O Si O Si O Hf O O O Hf Hf Hf O O O Hf Hf O O O Hf Hf O O Hf O O O O Hf O O Hf Hf Hf O O O O O O Hf O Hf O O O O O Hf O Hf Hf O Hf O Hf O O O O O O Hf O Hf O O O O O Hf Hf O O O O Ge O O O O O Po O O Ge Po O O Ge Ge O O O Ge Ge O O O O", "tags": "101011110110010110111010100010111101110000100001001010100100000101101100222222211122122112121111122112221122211121212121212121212211221212111211111111111111111111111111", "positions_angstrom": [[6.609, 10.044, 10.706], [9.276, 6.598, 9.069], [1.901, 0.117, 11.132], [2.996, 5.014, 5.352], [9.162, 3.717, 10.612], [10.412, 8.715, 12.217], [1.629, 9.228, 15.982], [0.084, 0.736, 12.872], [1.563, 6.036, 7.083], [8.681, 6.231, 10.561], [1.407, 1.284, 12.137], [9.256, 2.443, 7.637], [2.486, 1.594, 9.076], [8.294, 10.169, 13.14], [8.118, 1.306, 7.526], [9.171, 0.048, 10.661], [2.502, 8.191, 12.95], [5.619, 5.34, 8.623], [4.357, 0.918, 10.974], [3.08, 0.481, 10.086], [6.926, 4.777, 11.998], [3.418, 9.474, 7.606], [5.683, 0.407, 13.146], [8.483, 7.932, 8.551], [4.709, 8.838, 11.772], [4.455, 5.193, 6.055], [5.246, 6.572, 5.693], [1.819, 4.564, 6.42], [5.323, 10.302, 11.644], [4.248, 5.209, 7.713], [8.114, 0.686, 17.414], [0.294, 3.738, 10.475], [0.616, 6.605, 13.553], [9.445, 4.844, 12.859], [0.328, 7.123, 9.016], [4.774, 6.264, 12.721], [9.601, 10.106, 12.185], [0.875, 5.098, 11.191], [0.644, 3.569, 8.924], [4.739, 2.2, 7.769], [10.146, 8.079, 6.641], [4.772, 8.794, 7.03], [0.945, 8.154, 13.348], [6.522, 4.073, 8.104], [7.016, 1.912, 6.492], [3.622, 9.763, 9.209], [6.17, 6.789, 8.151], [4.881, 8.366, 14.633], [5.922, 2.996, 7.013], [5.887, 7.631, 6.778], [7.686, 0.707, 10.396], [8.675, 8.676, 7.125], [2.584, 1.74, 13.135], [8.685, 10.321, 7.174], [0.969, 2.552, 11.281], [0.257, 4.085, 6.316], [2.465, 3.141, 6.941], [0.764, 9.601, 17.265], [2.119, 8.528, 7.459], [7.323, 1.287, 8.94], [10.026, 3.853, 7.77], [3.101, 0.407, 6.873], [5.366, 3.873, 5.753], [5.324, 5.073, 11.753], [0.922, 7.451, 7.522], [8.473, 4.902, 11.521], [0.674, 9.03, 14.681], [9.201, 5.213, 8.17], [0.553, 5.206, 12.801], [5.263, 5.401, 10.173], [3.167, 1.871, 7.621], [7.318, 8.254, 6.287], [9.711, 2.423, 23.118], [8.356, 9.426, 24.579], [3.105, 5.922, 24.589], [8.355, 5.922, 24.58], [9.723, 5.921, 23.112], [7.054, 4.17, 24.218], [9.723, 9.424, 23.11], [9.485, 5.783, 21.024], [6.988, 9.995, 17.366], [5.131, 0.431, 19.371], [1.809, 7.672, 24.219], [7.06, 7.673, 24.21], [10.288, 2.293, 17.119], [8.297, 0.686, 22.628], [5.906, 2.424, 24.647], [1.402, 2.358, 18.205], [8.06, 7.759, 20.47], [3.047, 4.165, 22.637], [7.019, 6.005, 20.597], [1.801, 0.674, 24.226], [2.51, 7.885, 16.099], [4.185, 9.311, 21.033], [5.348, 3.097, 17.019], [2.34, 3.156, 16.622], [5.244, 2.459, 19.085], [0.653, 2.423, 24.648], [5.576, 4.17, 22.834], [7.44, 4.076, 17.287], [2.876, 4.358, 20.552], [4.471, 5.923, 23.116], [0.327, 4.17, 22.835], [5.915, 5.928, 24.638], [6.817, 2.233, 20.632], [9.396, 2.518, 20.99], [3.06, 7.675, 22.634], [5.575, 0.677, 22.834], [4.459, 2.424, 23.125], [7.36, 2.029, 17.922], [3.138, 0.486, 20.303], [4.288, 5.913, 21.001], [5.916, 9.421, 24.64], [9.083, 0.338, 18.695], [5.586, 7.674, 22.822], [8.717, 0.682, 15.925], [7.054, 0.675, 24.217], [3.95, 2.434, 20.927], [4.47, 9.424, 23.118], [0.165, 9.563, 19.174], [3.097, 2.426, 24.607], [3.106, 7.618, 20.538], [8.298, 4.164, 22.63], [8.045, 4.129, 20.563], [0.664, 5.926, 24.642], [1.967, 9.073, 19.868], [3.105, 9.426, 24.59], [8.957, 4.549, 18.723], [0.327, 0.677, 22.835], [3.046, 0.686, 22.639], [5.556, 5.903, 19.052], [3.282, 1.664, 18.597], [1.802, 4.17, 24.225], [8.348, 2.424, 24.598], [7.631, 2.363, 14.284], [0.338, 7.673, 22.825], [8.736, 4.087, 15.811], [8.311, 7.675, 22.625], [8.244, 0.871, 20.585], [0.063, 5.727, 19.254], [9.628, 7.659, 19.135], [0.663, 9.42, 24.641], [4.052, 4.285, 18.986], [1.188, 6.074, 17.668], [7.293, 1.14, 13.162], [6.328, 7.799, 19.106], [2.752, 10.393, 15.626], [7.44, 1.834, 11.543], [1.157, 0.88, 19.677], [4.578, 9.174, 17.526], [9.635, 2.412, 15.169], [9.561, 9.517, 21.0], [3.71, 6.98, 18.648], [5.966, 9.491, 18.763], [4.771, 10.088, 15.758], [4.283, 3.379, 14.604], [6.457, 5.74, 17.291], [4.198, 7.861, 13.095], [3.902, 3.777, 16.276], [1.701, 6.123, 20.525], [4.259, 3.852, 11.979], [1.203, 3.854, 19.502], [3.18, 3.387, 13.287], [2.763, 6.569, 17.188], [7.155, 9.646, 20.24], [6.502, 4.085, 19.214], [3.783, 5.529, 16.249], [1.646, 4.254, 13.552]]}, "structure_after_r2SCAN": {"cell_angstrom": [10.5, 10.5, 30.0], "elements": "O Si O O O O Si O O O Si O O O Si O O Si O Si O Si O O O Si O Si Si O Si Si O O O O Si O O O O O Si O O O O O Si Si Si Si O O O O O O O O Si O O Si Si Si O O Si O Si O Hf O O O Hf Hf Hf O O O Hf Hf O O O Hf Hf O O Hf O O O O Hf O O Hf Hf Hf O O O O O O Hf O Hf O O O O O Hf O Hf Hf O Hf O Hf O O O O O O Hf O Hf O O O O O Hf Hf O O O O Ge O O O O O Po O O Ge Po O O Ge Ge O O O Ge Ge O O O O", "tags": "101011110110010110111010100010111101110000100001001010100100000101101100222222211122122112121111122112221122211121212121212121212211221212111211111111111111111111111111", "positions_angstrom": [[6.607, 10.064, 10.771], [9.276, 6.598, 9.069], [1.943, 0.144, 11.174], [2.996, 5.014, 5.352], [9.191, 3.709, 10.636], [10.443, 8.792, 12.356], [1.546, 9.1, 16.24], [0.119, 0.819, 12.908], [1.563, 6.036, 7.083], [8.69, 6.221, 10.557], [1.457, 1.328, 12.167], [9.256, 2.443, 7.637], [2.486, 1.594, 9.076], [8.33, 10.243, 13.215], [8.118, 1.306, 7.526], [9.173, 0.086, 10.722], [2.488, 8.189, 13.129], [5.619, 5.34, 8.623], [4.38, 0.956, 10.961], [3.098, 0.491, 10.092], [6.936, 4.796, 12.001], [3.418, 9.474, 7.606], [5.69, 0.464, 13.192], [8.483, 7.932, 8.551], [4.631, 8.934, 11.88], [4.455, 5.193, 6.055], [5.246, 6.572, 5.693], [1.819, 4.564, 6.42], [5.318, 10.36, 11.704], [4.248, 5.209, 7.713], [8.007, 0.566, 17.708], [0.324, 3.752, 10.488], [0.56, 6.613, 13.599], [9.437, 4.841, 12.88], [0.328, 7.123, 9.016], [4.828, 6.347, 12.712], [9.627, 10.178, 12.255], [0.874, 5.118, 11.223], [0.644, 3.569, 8.924], [4.739, 2.2, 7.769], [10.146, 8.079, 6.641], [4.772, 8.794, 7.03], [0.923, 8.165, 13.499], [6.522, 4.073, 8.104], [7.016, 1.912, 6.492], [3.622, 9.763, 9.209], [6.17, 6.789, 8.151], [4.837, 8.318, 14.761], [5.922, 2.996, 7.013], [5.887, 7.631, 6.778], [7.68, 0.728, 10.423], [8.675, 8.676, 7.125], [2.618, 1.776, 13.188], [8.685, 10.321, 7.174], [1.05, 2.585, 11.279], [0.257, 4.085, 6.316], [2.465, 3.141, 6.941], [0.657, 9.454, 17.521], [2.119, 8.528, 7.459], [7.323, 1.287, 8.94], [10.026, 3.853, 7.77], [3.101, 0.407, 6.873], [5.366, 3.873, 5.753], [5.337, 5.109, 11.782], [0.922, 7.451, 7.522], [8.485, 4.898, 11.532], [0.649, 8.959, 14.884], [9.201, 5.213, 8.17], [0.539, 5.218, 12.835], [5.248, 5.364, 10.18], [3.167, 1.871, 7.621], [7.318, 8.254, 6.287], [9.57, 2.263, 23.447], [8.215, 9.267, 24.908], [2.965, 5.763, 24.918], [8.215, 5.762, 24.909], [9.583, 5.762, 23.441], [6.914, 4.01, 24.547], [9.583, 9.264, 23.439], [9.359, 5.632, 21.344], [6.919, 9.846, 17.672], [4.972, 0.23, 19.603], [1.668, 7.512, 24.548], [6.92, 7.513, 24.539], [10.189, 2.105, 17.4], [8.157, 0.527, 22.957], [5.765, 2.265, 24.976], [1.296, 2.214, 18.491], [7.946, 7.598, 20.795], [2.907, 4.005, 22.966], [6.898, 5.841, 20.912], [1.66, 0.515, 24.555], [2.412, 7.745, 16.372], [4.038, 9.165, 21.355], [5.205, 2.958, 17.293], [2.222, 3.014, 16.882], [5.124, 2.288, 19.36], [0.513, 2.263, 24.977], [5.436, 4.01, 23.163], [7.342, 3.947, 17.612], [2.762, 4.198, 20.874], [4.331, 5.763, 23.445], [0.187, 4.01, 23.164], [5.775, 5.768, 24.967], [6.709, 2.042, 20.907], [9.28, 2.364, 21.316], [2.919, 7.515, 22.963], [5.435, 0.517, 23.163], [4.318, 2.264, 23.454], [7.218, 1.891, 18.21], [3.005, 0.336, 20.603], [4.154, 5.76, 21.323], [5.776, 9.261, 24.969], [8.985, 0.212, 18.983], [5.446, 7.514, 23.151], [8.519, 0.62, 16.177], [6.914, 0.516, 24.546], [3.827, 2.262, 21.241], [4.33, 9.265, 23.447], [0.046, 9.393, 19.444], [2.956, 2.266, 24.936], [2.97, 7.467, 20.872], [8.158, 4.004, 22.959], [7.921, 3.964, 20.883], [0.524, 5.766, 24.972], [1.84, 8.894, 20.129], [2.964, 9.266, 24.919], [8.85, 4.383, 19.051], [0.187, 0.517, 23.164], [2.906, 0.527, 22.968], [5.433, 5.741, 19.376], [3.168, 1.53, 18.902], [1.662, 4.01, 24.554], [8.207, 2.265, 24.926], [7.672, 2.361, 14.353], [0.197, 7.514, 23.154], [8.636, 3.921, 16.125], [8.17, 7.515, 22.954], [8.155, 0.706, 20.911], [-0.042, 5.575, 19.588], [9.504, 7.503, 19.451], [0.523, 9.26, 24.97], [3.936, 4.132, 19.311], [1.073, 5.99, 18.004], [7.297, 1.19, 13.195], [6.208, 7.639, 19.452], [2.694, 10.261, 15.935], [7.427, 1.868, 11.561], [1.043, 0.714, 19.957], [4.56, 8.935, 17.714], [9.531, 2.278, 15.467], [9.463, 9.362, 21.303], [3.592, 6.845, 18.976], [5.882, 9.321, 19.043], [4.687, 9.918, 16.016], [4.167, 3.389, 14.825], [6.372, 5.607, 17.634], [4.192, 7.897, 13.181], [3.776, 3.659, 16.526], [1.577, 5.962, 20.855], [4.292, 3.902, 12.137], [1.101, 3.71, 19.787], [3.185, 3.423, 13.417], [2.652, 6.46, 17.508], [7.055, 9.5, 20.537], [6.377, 3.924, 19.525], [3.683, 5.406, 16.606], [1.639, 4.285, 13.604]]}, "run_times": ["melt and quench of 2 cells with the learned potential PET-MAD, 64 runs (168 atoms): 3,401 to 5,595 s each on 4 vCPUs (AMD EPYC, Intel Xeon).", "r²SCAN relaxation, 128 runs (168 atoms): 415 to 2,333 s each on 16 vCPUs (AMD EPYC, Intel Xeon).", "HSE06 single point, 4 runs (168 atoms): 967 to 1,011 s each on 16 vCPUs (AMD EPYC)."]}